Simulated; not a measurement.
{"formula": "CuNiO2", "space_group": "P6_3/mmc", "property": "Bader charges", "method": {"name": "r²SCAN+U (U = 3 eV on Cu and 2.4 eV on Ni), with Bader's analysis of the density", "program": "our DFT code", "known_error": "In our tests on over 100 crystals, our DFT code's and VASP's mean charges of an element differed by 0.01 e in the median, and by about 0.3 e at most, in perchlorates, where our DFT code's match a calculation with all the electrons."}, "notes": ["A Bader charge is not an oxidation state: in a salt it's usually smaller, and in an alloy it also counts how the atoms share the space.", "Our own script averages the atoms' charges, and gives any maximum of the density on a bond between two like atoms of a non-metal or metalloid to those atoms.", "Electrons between the atoms, as in an electride, count as an atom's unless the density has a maximum there.", "The remaining notes are on the crystal's structure and ground state.", "r²SCAN+U can choose the wrong magnetic order, or give one to a crystal that really has none."], "caution": "The crystal's structure or ground state is in some doubt; see the notes after the results.", "values": {"mean_charges_e": {"Cu": 0.66, "Ni": 1.43, "O": -1.04}, "mean_basin_volumes_Å3": {"Cu": 13.6, "Ni": 7.6, "O": 10.4}}, "structure": {"cell": {"a": 2.929, "c": 11.311}, "sites": [["Cu", "2c", "1/3", "2/3", 0.25], ["Ni", "2a", 0, 0, 0], ["O", "4f", "1/3", "2/3", 0.0895]], "relaxed_in": "r²SCAN+U (U = 3 eV on Cu and 2.4 eV on Ni)", "starting_structure": "a calculated one from the Alexandria database"}, "ground_state": {"method": "r²SCAN+U", "program": "our DFT code", "energy_above_hull_meV_per_atom": 134, "magnetic_order": "ferromagnetic"}, "notes_on_the_results": {"notes": ["The remaining notes are on the crystal's structure and ground state.", "Another structure of this formula, one from the Materials Project in space group C2/m, lies 118 meV per atom below the crystal.", "The crystal comes out as a metal with its U, which suits insulators: a U favours moments, and an order of charges or orbitals that would open a gap can be missed."]}, "run_times": {"this_property": ["Our DFT code, r²SCAN+U single point with Bader charges (8 atoms, 1,445 k-points, spin-polarised): 45 s on 4 vCPUs (Intel Xeon)."]}}